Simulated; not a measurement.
{"formula": "GdHg3", "space_group": "P6_3/mmc", "property": "optical response and colour of a metal", "method": {"name": "r²SCAN", "program": "dft", "known_error": "In our tests on 21 metals, its reflectance near 633 nm missed the measured one by 4 percentage points in the median, but by 19 to 28 in copper, TiN and AuAl₂, and in an earlier test by 38 in VN."}, "notes": ["The spectrum is that of independent particles, without local fields or spin–orbit coupling. The free electrons' damping isn't calculated, but taken as 0.1 eV. The transitions between bands are smeared by 0.1 eV, and their lifetimes, which would smooth peaks and dips, are left out.", "A reflectance is a flat surface's at normal incidence, and the colour is that of its mirror reflection in daylight. They and ε are means over polarisations. The film is free-standing and has that mean ε, and the sunlight is AM1.5G. The sphere is far smaller than the wavelength, and a value for a range is a mean over photon energy.", "These are the figures of the magnetic order that is given, and can change much with that order. The plasma energy and colour can be far off if the moments are false. r²SCAN misplaces the f levels of Gd, so the transitions from or to them are unreliable.", "The lowest plasmon is taken as the first energy at which ε₁ rises through zero with an ε₂ under 2, or under 5 if that zero is sharp. The strongest peak of energy loss can lie far higher. Over 8 eV ε₁ often grazes zero, so the plasmon can be many eV wide, and another zero could have counted. Its energy hasn't been tested against measurement.", "The remaining notes are on the crystal's structure and ground state.", "r²SCAN can choose the wrong magnetic order in a metal."], "caution": "The crystal's structure or ground state is in some doubt; see the notes after the results.", "structure": {"cell": {"a": 6.653, "c": 4.973}, "sites": [["Gd", "2c", "1/3", "2/3", 0.25], ["Hg", "6h", 0.8355, 0.671, 0.25]], "relaxed_in": "r²SCAN", "starting_structure": "a calculated one from the Materials Project"}, "values": {"unscreened_plasma_energy_of_free_electrons_eV": 4.69, "least_unscreened_plasma_energy_over_polarisations_eV": 4.56, "polarisation_of_plasmon_and_onset": "none, as they are those of the mean ε", "lowest_plasmon_eV": 11.4, "interband_onset_eV": null, "reflectance_percent": {"450 nm": 57, "550 nm": 62, "633 nm": 64, "650 nm": 66}, "permittivity_at_633_nm": {"ε1": -8.9, "ε2": 14}, "interband_ε2": {"0.5 eV": 120, "0.75 eV": 60, "1 eV": 46, "1.25 eV": 29, "1.5 eV": 23, "2 eV": 14, "3 eV": 11, "5 eV": 4.9}, "plasmonic_quality_−ε1/ε2_at_633_nm": 0.63, "colour_CIELAB": {"L*": 82, "a*": 1, "b*": 4, "C*": 4}, "sunlight_absorbed_by_an_opaque_piece_percent": 31, "daylight_through_a_10_nm_film_percent": 29, "width_of_hyperbolic_range_eV": 0.0, "absorption_of_a_small_sphere_in_water_um2_per_um3": {"400 to 700 nm": 20, "700 to 1350 nm": 3.9}, "mean_interband_ε2_from_800_to_2500_nm": 49}, "ground_state": {"method": "r²SCAN", "program": "dft", "energy_above_hull_meV_per_atom": 0, "magnetic_order": "antiferromagnetic"}, "notes_on_the_results": {"notes": ["The free electrons' plasma energy is 4.69 eV (4.8 across c and 4.6 along c). With the transitions between bands, the lowest plasmon lies at 11.40 eV, where the mean ε₁ rises through zero and ε₂, with the free electrons' part, is 1.3.", "The mean ε₂ of the transitions between bands is already over 1 at 0.3 eV, the lowest energy that is looked at, so no onset is given. A clear window, in which it stays under 1 just above the plasmon, is looked for only where the plasmon lies under 5 eV.", "At 633 nm, by axis, ε is −11 + 13i across c and −3.9 + 16i along c. Depending on the polarisation, it reflects 68% across c and 56% along c, a contrast of 13 points by the unrounded values.", "The absorption of a small sphere of it in water has no strong, clear peak between 0.5 and 5 eV, but rises to 105 μm² per μm³ by 5 eV. The sphere's plasmon needs ε₁ near −3.5 and a small ε₂.", "The remaining notes are on the crystal's structure and ground state.", "Learned potentials relaxed some other structures of this formula and put them higher, and DFT didn't calculate them, so one may still be lower."]}, "run_times": {"this_property": ["r²SCAN single point with independent-particle optics (8 atoms, 640 k-points, 78 empty bands, spin-polarised): 78 min on 4 vCPUs (AMD EPYC)."]}}